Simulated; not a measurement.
{"formula": "CaSc2Cu4Si4", "space_group": "Immm", "property": "Bader charges", "method": {"name": "r²SCAN, with Bader's analysis of the density", "program": "our DFT code", "known_error": "In our tests on over 100 crystals, our DFT code's and VASP's mean charges of an element differed by 0.01 e in the median, and by about 0.3 e at most, in perchlorates, where our DFT code's match a calculation with all the electrons."}, "notes": ["Sites are numbered by element in the order of the structure's list, and are given only where an element's atoms differ by 0.05 e or more.", "A Bader charge is not an oxidation state: in a salt it's usually smaller, and in an alloy it also counts how the atoms share the space.", "Our own script averages the atoms' charges, and gives any maximum of the density on a bond between two like atoms of a non-metal or metalloid to those atoms.", "Electrons between the atoms, as in an electride, count as an atom's unless the density has a maximum there."], "values": {"mean_charges_e": {"Ca": 1.34, "Sc": 1.57, "Cu": -0.35, "Si": -0.78}, "charges_of_unlike_sites_e": {"Si1": -1.02, "Si2": -0.53}, "mean_basin_volumes_Å3": {"Ca": 12.6, "Sc": 10.8, "Cu": 14.7, "Si": 19.7}}, "structure": {"cell": {"a": 3.954, "b": 6.58, "c": 13.208}, "sites": [["Ca", "2a", 0, 0, 0], ["Sc", "4j", 0.5, 0, 0.374], ["Cu", "8l", 0, 0.3069, 0.3274], ["Si", "4h", 0, 0.1765, 0.5], ["Si", "4i", 0, 0, 0.2225]], "relaxed_in": "r²SCAN", "starting_structure": "a calculated one, made by putting other elements into a structure from the Materials Project or the Crystallography Open Database and relaxing it with the learned potential PET-OMat"}, "ground_state": {"method": "r²SCAN", "program": "our DFT code", "energy_above_hull_meV_per_atom": 6, "magnetic_order": "none"}, "run_times": {"this_property": ["Our DFT code, r²SCAN single point with Bader charges (11 atoms, 540 k-points): 43 s on 4 vCPUs (AMD EPYC)."]}}